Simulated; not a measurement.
{"formula": "LaCu2Ga3", "space_group": "P6/mmm", "property": "orbital make-up of the electronic states", "method": {"name": "r²SCAN, with Löwdin's projections of the states", "program": "our DFT code", "known_error": "In our tests on 61 crystals, our DFT code and VASP agreed within 0.05 eV on a centre and 1 point on a share nine times in ten, but another choice of orbitals often changes a share by 10 to 60% of itself, and typically moves a centre by 0.1 eV, or by 0.3 for an early metal's d and 0.7 for a metal's p."}, "notes": ["Our DFT code projects the states on free atoms' orbitals, made orthogonal by Löwdin's method, and our own script averages over energy, so counts and shares are approximate.", "A shell's centre is the mean energy of the middle 80% of its filled states, over all its element's atoms, and its marks are the means around their 10% and 90% points. Its count includes its share of the bonds, so a formally empty shell has one too.", "Energies are from the Fermi level, and states are counted down to −12 eV, or −17 for La 5d, Ga 4s and Ga 4p. A shell may have gaps between its marks, so its centre is a mean and needn't be a level. Weight in a distant band can pull a mark far out, and the centre too.", "Densities of states are of both spins, and are converged to about 5%, except beside narrow peaks and in dips. Those at the Fermi level are averaged over about 0.1 eV, so beside a steep edge they take in its tail.", "The rest of the states lies in shells that aren't named, such as most elements' outer s, or in no orbital, as between the atoms. Most metals' empty p shells aren't projected on, so their neighbours' counts and shares take in part of that weight.", "The d shell of La is wide enough to take in part of the neighbours' states, so its weight in the filled states and at the Fermi level can be too high.", "The f shell of La is empty in the free atom, so its count is mixed in from other states, and its weight in the filled states and at the Fermi level depends much on the projection."], "structure": {"cell": {"a": 5.407, "c": 4.095}, "sites": [["La", "1a", 0, 0, 0], ["Cu", "2c", "1/3", "2/3", 0], ["Ga", "3g", 0.5, 0, 0.5]], "relaxed_in": "r²SCAN", "starting_structure": "a calculated one from the Open Quantum Materials Database"}, "values": {"filled_shells": {"La 5d": {"electrons_per_atom": 2.3, "centre_eV": -2.63, "lower_mark_eV": -7.0, "upper_mark_eV": -0.5}, "La 4f": {"electrons_per_atom": 0.2, "centre_eV": -1.87, "lower_mark_eV": -5.0, "upper_mark_eV": -0.2}, "Cu 3d": {"electrons_per_atom": 9.7, "centre_eV": -3.64, "lower_mark_eV": -4.4, "upper_mark_eV": -2.7}, "Ga 4s": {"electrons_per_atom": 1.1, "centre_eV": -6.93, "lower_mark_eV": -9.9, "upper_mark_eV": -2.3}, "Ga 4p": {"electrons_per_atom": 2.3, "centre_eV": -3.56, "lower_mark_eV": -8.2, "upper_mark_eV": -0.9}}, "states_at_the_fermi_level_per_eV_per_atom": 0.29, "mean_states_per_eV_per_atom_in_ranges_from_the_fermi_level": {"−1.5 to 0 eV": 0.38, "−0.3 to 0 eV": 0.26, "0 to 0.3 eV": 0.32, "0 to 1.5 eV": 0.34}, "shares_at_the_fermi_level_percent": {"Ga 4p": 34, "La 5d": 32, "Ga 4s": 11, "Cu 3d": 10, "La 4f": 5, "the rest": 8}, "states_at_the_fermi_level_per_eV_per_atom_of_its_element": {"La 5d": 0.55, "La 4f": 0.089, "Cu 3d": 0.082, "Ga 4s": 0.066, "Ga 4p": 0.2}}, "ground_state": {"method": "r²SCAN", "program": "our DFT code", "energy_above_hull_meV_per_atom": 46, "magnetic_order": "none"}, "notes_on_the_results": {"notes": ["Within 1.5 eV of the Fermi level the density of states, per eV and atom and averaged over about 0.1 eV, is highest (0.65) at the lower end of that range. Within 1.5 eV of the Fermi level it is lowest (0.26) at −0.15 eV."]}, "run_times": {"this_property": ["Our DFT code, r²SCAN single point with density of states (6 atoms, 576 k-points, 3,136-point k-mesh for the density of states): 25 s on 4 vCPUs (AMD EPYC)."]}}